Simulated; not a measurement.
{"formula": "Nb3W2Mo4", "space_group": "P-3m1", "property": "orbital make-up of the electronic states", "method": {"name": "r²SCAN, with Löwdin's projections of the states", "program": "our DFT code", "known_error": "In our tests on 61 crystals, our DFT code and VASP agreed within 0.05 eV on a centre and 1 point on a share nine times in ten, but another choice of orbitals often changes a share by 10 to 60% of itself, and typically moves a centre by 0.1 eV, or by 0.3 for an early metal's d and 0.7 for a metal's p."}, "notes": ["Our DFT code projects the states on free atoms' orbitals, made orthogonal by Löwdin's method, and our own script averages over energy, so counts and shares are approximate.", "A shell's centre is the mean energy of the middle 80% of its filled states, over all its element's atoms, and its marks are the means around their 10% and 90% points. Its count includes its share of the bonds, so a formally empty shell has one too.", "Energies are from the Fermi level, and states are counted down to −17 eV. A shell may have gaps between its marks, so its centre is a mean and needn't be a level. Weight in a distant band can pull a mark far out, and the centre too.", "Densities of states are of both spins, and are converged to about 5%, except beside narrow peaks and in dips. Those at the Fermi level are averaged over about 0.1 eV, so beside a steep edge they take in its tail.", "The rest of the states lies in shells that aren't named, such as most elements' outer s, or in no orbital, as between the atoms. Most metals' empty p shells aren't projected on, so their neighbours' counts and shares take in part of that weight.", "These states are calculated without spin–orbit coupling, which would split W 5d."], "values": {"filled_shells": {"Nb 4d": {"electrons_per_atom": 4.2, "centre_eV": -2.3, "lower_mark_eV": -4.3, "upper_mark_eV": -0.7}, "W 5d": {"electrons_per_atom": 4.8, "centre_eV": -2.57, "lower_mark_eV": -4.2, "upper_mark_eV": -0.9}, "Mo 4d": {"electrons_per_atom": 5.2, "centre_eV": -2.41, "lower_mark_eV": -4.3, "upper_mark_eV": -0.8}}, "states_at_the_fermi_level_per_eV_per_atom": 0.45, "mean_states_per_eV_per_atom_in_ranges_from_the_fermi_level": {"−1.5 to 0 eV": 1.07, "−0.3 to 0 eV": 0.49, "0 to 0.3 eV": 0.45, "0 to 1.5 eV": 0.58}, "shares_at_the_fermi_level_percent": {"Mo 4d": 36, "Nb 4d": 26, "W 5d": 16, "the rest": 21}, "states_at_the_fermi_level_per_eV_per_atom_of_its_element": {"Nb 4d": 0.35, "W 5d": 0.33, "Mo 4d": 0.37}}, "structure": {"cell": {"a": 4.514, "c": 8.339}, "sites": [["Nb", "1a", 0, 0, 0], ["Nb", "2d", "1/3", "2/3", 0.439], ["W", "2d", "1/3", "2/3", 0.7817], ["Mo", "2c", 0, 0, 0.3331], ["Mo", "2d", "1/3", "2/3", 0.1105]], "relaxed_in": "r²SCAN", "starting_structure": "a calculated one from the Alexandria database"}, "ground_state": {"method": "r²SCAN", "program": "our DFT code", "energy_above_hull_meV_per_atom": 9, "magnetic_order": "none"}, "notes_on_the_results": {"notes": ["Within 1.5 eV of the Fermi level the density of states, per eV and atom and averaged over about 0.1 eV, is highest (1.65) at −1.25 eV. It stays above half of that from −2.88 to −0.58 eV, which reaches beyond those 1.5 eV. Within 1.5 eV of the Fermi level it is lowest (0.36) at +0.55 eV."]}, "run_times": {"this_property": ["Our DFT code, r²SCAN single point with density of states (9 atoms, 405 k-points, 2,312-point k-mesh for the density of states): 17 s on 16 vCPUs (AMD EPYC)."]}}